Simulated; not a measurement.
{"formula": "CaScIr", "space_group": "P4/nmm", "property": "electric field gradients and quadrupole couplings", "method": {"name": "r²SCAN", "program": "dft", "known_error": "These runs use's own PAW data, which differ from the ground state's."}, "notes": ["The gradients are for atoms at rest. Vzz is the tensor's principal value of largest size. A coupling is the size of eQVzz/h, for the isotope's tabulated quadrupole moment Q (Stone, IAEA, INDC(NDS)-0833, 2021).", "Spin–orbit coupling is left out, which can move the gradients at and beside Ir. In our tests it moved some heavy elements' by next to nothing, and Bi's in Bi₂Se₃ by over half."], "caution": "Some of these results are doubtful; see the notes after them.", "structure": {"origin_choice": 2, "cell": {"a": 4.365, "c": 7.334}, "sites": [["Ca", "2c", 0.25, 0.25, 0.3626], ["Sc", "2a", 0.75, 0.25, 0], ["Ir", "2c", 0.25, 0.25, 0.7886]], "relaxed_in": "r²SCAN", "starting_structure": "a calculated one from the Alexandria database"}, "values": {"sites": {"Ca": {"Vzz_1e21_V_per_m2": 0.12, "asymmetry": 0.0, "isotope": "43Ca", "quadrupole_coupling_size_MHz": 0.115, "highest_NQR_line_MHz": 0.025}, "Sc": {"Vzz_1e21_V_per_m2": 0.68, "asymmetry": 0.0, "isotope": "45Sc", "quadrupole_coupling_size_MHz": 3.59, "highest_NQR_line_MHz": 0.77}, "Ir": {"Vzz_1e21_V_per_m2": 2.32, "asymmetry": 0.0, "Vzz_axis": "along c", "isotope": "191Ir", "quadrupole_coupling_size_MHz": 45.7, "highest_NQR_line_MHz": 22.8}}}, "ground_state": {"method": "r²SCAN", "program": "dft", "energy_above_hull_meV_per_atom": 59, "magnetic_order": "none"}, "notes_on_the_results": {"notes": ["By Löwdin's projections in the DFT code, Ir's d orbitals hold 8.32 electrons, and dxy + dx²−y² − (dxz + dyz)/2 − dz² is +0.01, with z along the axis of Vzz. These counts move charge from anions to cations, so they compare only between sites with like neighbours, and to about 0.03 electron. A positive imbalance makes Vzz more positive, but uneven p orbitals, which aren't counted, often outweigh it.", "The gradient at Ir is less sure than the known error says.", "At Ca and Sc, a coarser mesh of k-points may change the gradient by up to a quarter, or by 0.04 × 10²¹ V/m² where it is small.", "The remaining notes are on the crystal's structure and ground state.", "Spin–orbit coupling takes the ground state's density of states at the Fermi level from 0.33 to 0.23 per eV per atom."]}, "run_times": {"this_property": ["r²SCAN single point with electric field gradients (6 atoms, 2,704 k-points): 44 s on 4 vCPUs (Intel Xeon).", "r²SCAN single point with electric field gradients on a coarser k-mesh as a check (6 atoms, 1,440 k-points): 34 s on 4 vCPUs (Intel Xeon).", "r²SCAN single point (6 atoms, 640 k-points): 15 s on 4 vCPUs (AMD EPYC).", "Together these used 6.2 vCPU-minutes."]}}